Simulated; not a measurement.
{"formula": "Cu2HgI4", "space_group": "P-42m", "property": "relaxed structure and formation energy", "method": {"name": "r²SCAN+rVV10", "program": "dft", "known_error": "On compounds with a large volume per atom in our tests, it missed measured formation enthalpies by 0.06 eV per atom and volumes by 1.7% on average. Its competing phases and elements may have used any of our builds. Put on one zero, their energies agreed within 0.13 meV per atom in nine of ten, but about one magnetic run in fifty ended in another state."}, "notes": ["A learned potential took the relaxation's first steps, and DFT finished it. No distortion of lower symmetry was looked for, except any that an order of spins or orbitals brings, so the crystal may be unstable against one.", "The values with spin–orbit coupling rest on a further run, with no atom moved. All the others leave it out.", "The hull is built from a list of measured and predicted phases of these elements, in the same method. Most of those were relaxed by a learned potential and then loosely by DFT, which in a few left the potential's cell as it was.", "In our tests the cohesive energies of 22 transition metals missed by 0.4 eV per atom on average, and a compound carries its elements' errors in proportion.", "The formation energy is relative to fcc Cu, solid Hg and solid I₂.", "r²SCAN binds monovalent Cu in halides too weakly against divalent Cu and the metal, by 0.3 to 0.5 eV for each Cu atom in our tests against measurement. So it makes the real CuCl, CuBr and CuI unstable, and halides with less Cu too stable.", "r²SCAN+rVV10 puts Cu's and Ag's filled d levels too high, so such a compound's gap is typically 1 to 2 eV too narrow, and can close.", "With spin–orbit coupling a gap in r²SCAN+rVV10 is usually too narrow, so it needn't be nearer the real one than the gap without."], "caution": "Some of these results are doubtful; see the notes after them.", "structure": {"cell": {"a": 6.037, "c": 6.227}, "sites": [["Cu", "2e", 0.5, 0, 0], ["Hg", "1b", 0.5, 0.5, 0.5], ["I", "4n", 0.2308, 0.2308, 0.2371]], "relaxed_in": "r²SCAN+rVV10", "before_relaxation": {"source": "a calculated one from the Materials Project", "space_group": "P-42m", "cell": {"a": 6.084, "c": 6.339}, "sites": [["Cu", "2e", 0.5, 0, 0], ["Hg", "1b", 0.5, 0.5, 0.5], ["I", "4n", 0.2332, 0.2332, 0.2331]]}}, "values": {"formation_energy_eV_per_atom": -0.243, "energy_above_hull_meV_per_atom": 10, "cohesive_energy_eV_per_atom": 2.36, "band_gap_eV": 0.59, "gap_is_direct": false, "least_direct_gap_eV": 0.66, "density_g_per_cm3": 6.11, "volume_Å3_per_atom": 32.43, "magnetic_order": "none", "formation_energy_with_spin_orbit_eV_per_atom": -0.234, "band_gap_with_spin_orbit_eV": 0.47, "least_direct_gap_with_spin_orbit_eV": 0.52, "dimensions_of_bonding": 3, "is_polar": false, "nearest_neighbours_Å": {"Cu–I": 2.6, "Hg–I": 2.82}, "neighbours": {"Cu": "4 I at 2.60 Å [CuI₄ tetrahedron, angles 103 to 115°]", "Hg": "4 I at 2.82 Å [HgI₄ tetrahedron]", "I": "2 Cu at 2.60 Å and 1 Hg at 2.82 Å"}, "lowest_mixture_of_other_formulas": [{"formula": "Cu4I5", "space_group": "I-4", "share_of_atoms": 0.514, "formation_energy_eV_per_atom": -0.215, "structure_is_from": "OQMD"}, {"formula": "HgI2", "space_group": "Cmc2_1", "share_of_atoms": 0.429, "formation_energy_eV_per_atom": -0.332, "structure_is_from": "the Materials Project"}, {"formula": "Cu", "share_of_atoms": 0.057}], "energy_above_that_mixture_meV_per_atom": 10}, "measured": ["Measured on Cu2HgI4 (I-42m): band gap 1.96 eV (film, optical measurement).", "Measured on Cu2HgI4 (α, F-43m): density 6.116 g/cm³.", "Measured on Cu2HgI4 (α (high-temperature, disordered sphalerite-like), F-43m): density 6.009 g/cm³.", "Measured: volume 32.40 Å³/atom (diffraction)."], "notes_on_the_results": {"notes": ["With a gap as narrow as this crystal's, r²SCAN+rVV10 can put the wrong valley lowest, as it does in Ge.", "Through its 4 I, Cu shares corners with 4 Cu (Cu–I–Cu 110°) and 4 Hg. Through its 4 I, Hg shares corners with 8 Cu.", "Another structure of this formula, a measured one (COD 1537361) in space group I-42m, lies 5 meV per atom below the crystal, which counts as a tie, and has nearly the same volume.", "The relaxed crystal is itself among the listed phases, one from the Materials Project, and the Materials Project or the COD lists a sample in its space group.", "No lower state came from starting with parallel or opposed spins.", "The band gap is indirect, from Γ to A. The least direct gap lies at Γ.", "Spin–orbit coupling changes the gap by at most a third, and on average narrows the direct gaps by under a third of the least one, so the bands are taken not to be inverted by it."]}, "run_times": {"relaxation_and_ground_state": ["r²SCAN+rVV10 single point, 6 runs (7 atoms): from 8 s (48 k-points, light settings) to 35 s (180 k-points) on 4 vCPUs, summing to 2.0 min.", "r²SCAN+rVV10 relaxation (7 atoms, 5×5×5 k-mesh, 6 steps): 25 s on 4 vCPUs (AMD EPYC).", "r²SCAN+rVV10 single point with band energies, 2 runs (7 atoms, 5×5×5 k-mesh): 24 s (bands at 6 k-points) and 30 s (bands at 78 k-points) on 4 vCPUs.", "r²SCAN+rVV10+SOC single point with band energies, 2 runs (7 atoms, 48 k-points): 18 s (bands at 11 k-points) and 18 s (with a search for the band edges over many further k-points) on 16 vCPUs (AMD EPYC).", "Together these used 23 vCPU-minutes."]}}